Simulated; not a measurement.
{"formula": "Cs2CuHgCl6", "space_group": "I4/mmm", "property": "electric field gradients and quadrupole couplings", "method": {"name": "r²SCAN+U+rVV10 (U = 3 eV on Cu)", "program": "dft", "known_error": "These runs use the DFT code's usual PAW data, as the ground state did."}, "notes": ["The gradients are for atoms at rest. Vzz is the tensor's principal value of largest size. A coupling is the size of eQVzz/h, for the isotope's tabulated quadrupole moment Q (Stone, IAEA, INDC(NDS)-0833, 2021). A site's number counts its element's sites in the structure's order.", "Spin–orbit coupling is left out, which can move the gradients at and beside Hg. In our tests it moved some heavy elements' by next to nothing, and Bi's in Bi₂Se₃ by over half.", "We haven't compared a gradient at Hg with measurement, so the known error doesn't cover it.", "The gradients are those of the magnetic state, whose order, uneven filling of the orbitals or slight distortion can give a site a gradient or an asymmetry that the structure's symmetry forbids. Where it makes a site's atoms differ, the largest is given. An NQR line leaves out the hyperfine field of that order, which would split it.", "The remaining notes are on the crystal's structure and ground state.", "In our tests on five chlorides and bromides, the gap in r²SCAN with a U was up to 1.5 eV too narrow.", "r²SCAN+U+rVV10 can choose the wrong magnetic order, or give one to a crystal that really has none."], "caution": "The crystal's structure or ground state is in some doubt; see the notes after the results.", "values": {"sites": {"Cs": {"Vzz_1e21_V_per_m2": -0.77, "asymmetry": 0.0, "isotope": "133Cs", "quadrupole_coupling_size_MHz": 0.064, "highest_NQR_line_MHz": 0.014}, "Cu": {"Vzz_1e21_V_per_m2": -10.7, "asymmetry": 0.0, "isotope": "63Cu", "quadrupole_coupling_size_MHz": 56.7, "highest_NQR_line_MHz": 28.3}, "Hg": {"Vzz_1e21_V_per_m2": -42.1, "asymmetry": 0.0, "Vzz_axis": "along c (towards a neighbouring Cl)", "isotope": "201Hg", "quadrupole_coupling_size_MHz": 394, "highest_NQR_line_MHz": 197}, "Cl1": {"Vzz_1e21_V_per_m2": 21.3, "asymmetry": 0.0, "isotope": "35Cl", "quadrupole_coupling_size_MHz": 42.2, "highest_NQR_line_MHz": 21.1}, "Cl2": {"Vzz_1e21_V_per_m2": 15.9, "asymmetry": 0.16, "isotope": "35Cl", "quadrupole_coupling_size_MHz": 31.4, "highest_NQR_line_MHz": 15.8}}}, "structure": {"cell": {"a": 7.309, "c": 10.46}, "sites": [["Cs", "4d", 0, 0.5, 0.25], ["Cu", "2a", 0, 0, 0], ["Hg", "2b", 0, 0, 0.5], ["Cl", "4e", 0, 0, 0.2735], ["Cl", "8h", 0.2214, 0.2214, 0]], "relaxed_in": "r²SCAN+U+rVV10 (U = 3 eV on Cu)", "starting_structure": "a calculated one, made by putting other elements into a structure from the Materials Project or the Crystallography Open Database and relaxing it with the learned potential PET-OMat"}, "ground_state": {"method": "r²SCAN+U+rVV10", "program": "dft", "energy_above_hull_meV_per_atom": 0, "magnetic_order": "antiferromagnetic"}, "notes_on_the_results": {"notes": ["The remaining notes are on the crystal's structure and ground state.", "The electrons with a U may settle in several states, and this is the lowest that a search found in this cell."]}, "run_times": {"this_property": ["r²SCAN+U+rVV10 single point with electric field gradients (20 atoms, 108 k-points, spin-polarised): 58 s on 16 vCPUs (Intel Xeon)."]}}